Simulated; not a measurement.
{"formula": "SrCuScSe2S", "space_group": "Cmcm", "property": "band gap under pressure", "method": {"name": "r²SCAN, from cells of slightly less and more volume with the shape and atoms relaxed, at 0 K", "program": "dft", "known_error": "In our tests of r²SCAN on nine mostly stiff crystals without moments, the gap's dE/d ln V was on average 1.0 eV from the measured one and its dE/dP 7 meV per GPa, though a soft crystal's error per GPa can be many times that."}, "notes": ["The remaining notes are on the crystal's structure and ground state.", "r²SCAN puts Cu's and Ag's filled d levels too high, so such a compound's gap is typically 0.6 to 1.1 eV too narrow, and can close."], "caution": "Some of these results are doubtful; see the notes after them.", "values": {"gap_slope_with_pressure_meV_per_GPa": -22.4, "gap_slope_with_log_volume_eV": 1.4, "least_direct_gap_slope_with_log_volume_eV": 0.15, "hydrostatic_bulk_modulus_GPa": 62.4}, "structure": {"cell": {"a": 3.935, "b": 13.292, "c": 9.914}, "sites": [["Sr", "4c", 0, 0.2606, 0.25], ["Cu", "4c", 0, 0.5253, 0.25], ["Sc", "4a", 0, 0, 0], ["Se", "8f", 0, 0.3635, 0.5564], ["S", "4c", 0, 0.9319, 0.25]], "relaxed_in": "r²SCAN", "starting_structure": "a calculated one from the Open Quantum Materials Database"}, "ground_state": {"method": "r²SCAN", "program": "dft", "energy_above_hull_meV_per_atom": 0, "band_gap_eV": 0.97, "magnetic_order": "none"}, "notes_on_the_results": {"notes": ["With 2% less and more volume (steps of 0.02 in ln V), and the shape and atoms relaxed, the pressure changes by +1.30 and −1.19 GPa, which is a bulk modulus of 62.4 GPa. Each 1% of volume changes a by 0.29%, b by 0.41% and c by 0.31%.", "The r²SCAN gap changes by −29 meV when squeezed and by +27 meV when stretched, so dE/d ln V is 1.40 eV and dE/dP is −22.4 meV per GPa.", "The least direct gap changes by −3 meV when squeezed and by +3 meV when stretched, so its dE/d ln V is 0.15 eV and its dE/dP is −2.5 meV per GPa.", "A slope of under 1 eV in the volume is within the method's error, so even its sign is unsure."]}, "run_times": {"this_property": ["r²SCAN relaxation in a fixed cell, 6 runs (12 atoms, 160 k-points): from 10 s (1 step) to 26 s (3 steps) on 16 vCPUs (AMD EPYC), summing to 1.8 min.", "r²SCAN single point with band energies, 3 runs (12 atoms, 96 k-points): from 19 s (bands at 28 k-points) to 26 s (bands at 31 k-points) on 4 vCPUs (AMD EPYC), summing to 66 s.", "Together these used 33 vCPU-minutes."]}}